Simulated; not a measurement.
{"formula": "Ba5Mn3O12Cl", "space_group": "P6_3/m", "property": "magnetic ground state among collinear orders", "method": {"name": "r²SCAN+U (U = 1.7 eV on Mn)", "program": "dft", "known_error": "On oxides and halides with a U in our tests, it told rightly whether a magnet has a net moment or is an antiferromagnet in 158 of 184, missed measured ordered moments by 0.3 μB on average, and gave an order to 10 of 11 that really have none. Its competing phases and elements may have used any of our builds. Put on one zero, their energies agreed within 0.13 meV per atom in nine of ten, but about one magnetic run in fifty ended in another state."}, "notes": ["The moments are spins alone, and a site's is that within a sphere whose radius is about 0.4 of its atom's shortest bond.", "A label such as O1 counts that element's sites, in the structure's order.", "In our tests on oxides, the gap in r²SCAN with a U missed measured ones by 0.5 eV on average, and was about as often too wide as too narrow."], "caution": "Some of these results are doubtful; see the notes after them.", "values": {"magnetic_order": "ferrimagnetic", "kind_of_order_is_decided_in_this_method": false, "net_moment_μB_per_formula_unit": 2.0, "magnetisation_T": 0.063, "site_moments_μB": {"Mn": [1.54, -1.54], "O1": [0.03, -0.03], "O3": [0.03, -0.03]}, "list_of_orders": [{"order": "spins opposed in 2/3 of the Mn–Mn pairs at 4.58 Å, 2/3 at 5.13 Å and none at 5.63 Å", "energy_meV_per_magnetic_atom": -0.5}, {"order": "spins opposed in 1/3 of the Mn–Mn pairs at 4.58 Å, 2/3 at 5.13 Å and 1/3 at 5.63 Å", "energy_meV_per_magnetic_atom": -0.4}, {"order": "the ground state's order (spins opposed in 2/3 of the Mn–Mn pairs at 4.58 Å, 2/3 at 5.13 Å and 1/3 at 5.63 Å)", "energy_meV_per_magnetic_atom": -0.2}, {"order": "spins opposed in all of the Mn–Mn pairs at 4.58 Å, 2/3 at 5.13 Å and 1/3 at 5.63 Å", "energy_meV_per_magnetic_atom": -0.2}, {"order": "parallel spins", "energy_meV_per_magnetic_atom": 0}]}, "structure": {"cell": {"a": 10.504, "c": 7.755}, "sites": [["Ba", "4f", "1/3", "2/3", 0.0008], ["Ba", "6h", 0.2585, 0.0116, 0.25], ["Mn", "6h", 0.0348, 0.6298, 0.25], ["Cl", "2b", 0, 0, 0], ["O", "6h", 0.1233, 0.5316, 0.25], ["O", "6h", 0.4785, 0.3282, 0.25], ["O", "12i", 0.0977, 0.7404, 0.0758]], "relaxed_in": "r²SCAN+U (U = 1.7 eV on Mn)", "starting_structure": "a calculated one from the Materials Project"}, "ground_state": {"method": "r²SCAN+U", "program": "dft", "energy_above_hull_meV_per_atom": 0}, "notes_on_the_results": {"notes": ["By their coarse meshes of k-points, the list's energies can be several meV off.", "The lowest orders that were compared lie within 1 meV per magnetic atom of each other, so in this method the crystal would order only below about 10 K, if at all, unless other pairs of spins couple more strongly.", "The magnetic order is undecided, since the lowest states are too close to rank with confidence. One of them has opposed spins and no net moment, and the values are for another. Spins are opposed in 2/3 of the Mn–Mn pairs at 4.58 Å and in 2/3 at 5.13 Å.", "No state is clearly lower than this one, of those found from 14 collinear starts. The list's distances and energies, per Mn, are from rougher runs with fewer k-points, on the structure relaxed from parallel spins. With the full k-points, and relaxed only where that promised a gain, this state lies 0.2 meV per Mn below parallel spins. Relaxing this order promised next to no gain, so its structure is the one to which the parallel start relaxed. In the rougher runs, an opposed order at +0.8 meV per Mn has a gap in r²SCAN+U that is 0.16 eV wider than parallel spins'. The list leaves out further states, from +0.1 up.", "The electrons with a U may settle in several states, and this is the lowest that a search found in this cell."]}}